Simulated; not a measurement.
{"formula": "YWN3", "space_group": "Cmcm", "property": "orbital make-up of the electronic states", "method": {"name": "r²SCAN, with Löwdin's projections of the states", "program": "our DFT code", "known_error": "In our tests on 61 crystals, our DFT code and VASP agreed within 0.05 eV on a centre and 1 point on a share nine times in ten, but another choice of orbitals often changes a share by 10 to 60% of itself, and typically moves a centre by 0.1 eV, or by 0.3 for an early metal's d and 0.7 for a metal's p."}, "notes": ["Our DFT code projects the states on free atoms' orbitals, made orthogonal by Löwdin's method, and our own script averages over energy, so counts and shares are approximate.", "A shell's centre is the mean energy of the middle 80% of its filled states, over all its element's atoms, and its marks are the means around their 10% and 90% points. Its count includes its share of the bonds, so a formally empty shell has one too.", "What a shell has below the lowest energy that is counted, as in the 2s bands of N, O and F, is left out, so its count can be short.", "Energies are from the valence-band top, and states are counted down to −12 eV. A shell may have gaps between its marks, so its centre is a mean and needn't be a level. Weight in a distant band can pull a mark far out, and the centre too.", "The shares of the highest filled and the lowest empty state are means over any states that are degenerate with them. Those within 0.3 eV can differ, since a flatter band nearby can outweigh that state.", "The rest of the states lies in shells that aren't named, such as most elements' outer s, or in no orbital, as between the atoms. Most metals' empty p shells aren't projected on, so their neighbours' counts and shares take in part of that weight.", "The d shell of Y is wide enough to take in part of the neighbours' states, so its weight in the filled states can be too high.", "These states are calculated without spin–orbit coupling, which would split W 5d.", "The remaining notes are on the crystal's structure and ground state.", "The gap in r²SCAN is typically 20 to 30% too narrow, by our tests."], "caution": "The crystal's structure or ground state is in some doubt; see the notes after the results.", "values": {"filled_shells": {"Y 4d": {"electrons_per_atom": 1.3, "centre_eV": -3.36, "lower_mark_eV": -5.0, "upper_mark_eV": -1.4}, "W 5d": {"electrons_per_atom": 3.5, "centre_eV": -4.3, "lower_mark_eV": -5.3, "upper_mark_eV": -2.6}, "N 2p": {"electrons_per_atom": 4.1, "centre_eV": -3.02, "lower_mark_eV": -5.1, "upper_mark_eV": -1.0}}, "shares_within_0.3_eV_of_the_valence_band_top_percent": {"N 2p": 93, "W 5d": 3, "Y 4d": 2, "the rest": 3}, "shares_within_0.3_eV_of_the_conduction_band_bottom_percent": {"W 5d": 64, "Y 4d": 16, "N 2p": 15, "the rest": 5}, "shares_of_the_highest_filled_state_percent": {"N 2p": 96, "the rest": 3}, "shares_of_the_lowest_empty_state_percent": {"W 5d": 67, "Y 4d": 16, "N 2p": 12, "the rest": 5}}, "structure": {"cell": {"a": 3.434, "b": 13.166, "c": 6.029}, "sites": [["Y", "4c", 0, 0.1846, 0.25], ["W", "4c", 0, 0.429, 0.25], ["N", "4c", 0, 0.9965, 0.25], ["N", "8f", 0, 0.3404, 0.0186]], "relaxed_in": "r²SCAN", "starting_structure": "a calculated one from the Materials Project"}, "ground_state": {"method": "r²SCAN", "program": "our DFT code", "energy_above_hull_meV_per_atom": 28, "magnetic_order": "none"}, "notes_on_the_results": {"notes": ["The remaining notes are on the crystal's structure and ground state.", "The crystal lies 28 meV per atom above another structure of this formula, one from our own calculations in space group Pnma."]}, "run_times": {"this_property": ["Our DFT code, r²SCAN single point with density of states (10 atoms, 256 k-points, 2,601-point k-mesh for the density of states): 17 s on 16 vCPUs (AMD EPYC)."]}}